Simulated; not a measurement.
{"formula": "BaGa12O19", "space_group": "P6_3mc", "property": "lattice thermal conductivity", "of": {"temperature_K": 300}, "method": {"name": "the phonons' Boltzmann equation with three-phonon, four-phonon and isotope scattering, and wave-like tunnelling between branches, on forces from r²SCAN", "program": "The DFT code, phono3py 4.13 and FourPhonon 1.3, with our own scripts for the force constants", "known_error": "In our test of r²SCAN near 300 K on 44 crystals that are bonded in three dimensions, it lay typically 13% above single crystals' measured values and 50% above polycrystals', and one in ten was off by a factor of 2."}, "notes": ["The crystal is taken as perfectly ordered, and any mixing of its elements on one kind of site, as in a solid solution, would usually lower the conductivity, and greatly if their masses differ widely.", "The conductivity is a mean over directions, for the perfect lattice as it is at 0 K, whether or not that survives to this temperature.", "The force constants were fitted to the forces in 24 randomly displaced supercells, with Born charges found by perturbation theory with r²SCAN.", "The strongest bonds set the cubic forces' share, which says little of a loosely held atom.", "The carriers' medians are weighted by the heat that each mode carries, and that of the free path needn't be the product of the other two. These medians follow whichever modes still carry the heat, so more scattering can raise them.", "Branches are counted from the lowest at each wavevector.", "The phonons' mesh has 75 wavevectors, and a listed mode's share of the heat is that of all its equivalent wavevectors together. The modes nearest Γ also stand for the longer waves that the mesh misses, so their shares, and those of the lowest frequencies, depend on the mesh.", "Tunnelling between branches is in the conductivity, and is left out of the shares of the heat and of the medians.", "An element's sites are numbered in the order in which the structure lists them.", "Wavevectors q are in the reciprocal axes of the conventional cell.", "The remaining notes are on the crystal's structure and ground state.", "The gap in r²SCAN is typically 20 to 30% too narrow, by our tests."], "values": {"conductivity_W_per_m_K": 3.6, "conductivity_by_axis_W_per_m_K": {"a": 3.8, "b": 3.8, "c": 3.2}, "isotopically_pure_conductivity_W_per_m_K": 3.6, "conductivity_in_100_nm_grains_W_per_m_K": 2.8, "conductivity_by_axis_within_one_100_nm_grain_W_per_m_K": {"a": 3.2, "b": 3.2, "c": 2.1}, "frequency_below_which_heat_is_carried_in_100_nm_grains_cm-1": {"50%": 93, "90%": 230}, "percent_of_heat_by_the_lowest_three_branches_in_100_nm_grains": 30, "lattice_thermal_diffusivity_mm2_per_s": 1.2, "isochoric_heat_capacity_MJ_per_m3_K": 2.96, "heat_carriers": {"median_free_path_nm": 20, "median_speed_km_per_s": 3.2, "median_lifetime_ps": 7.2, "percent_of_heat_capacity_that_carries_half_the_heat": 0.63}, "frequency_below_which_heat_is_carried_cm-1": {"50%": 67, "90%": 210}, "percent_of_heat_by_frequency_cm-1": {"0 to 50": 31, "50 to 100": 39, "100 to 150": 11, "150 to 200": 8, "200 to 250": 5, "250 to 300": 2, "over 300": 4}, "percent_of_heat_by_branch": {"1": 11, "2": 26, "3": 4, "4": 10, "5": 6, "6": 2, "7 to 192": 42}, "modes_that_carry_the_most_heat": [{"branch": 2, "at": "q = (1/5, 0, 1/3)", "equivalent_wavevectors": 12, "frequency_cm-1": 52, "speed_km_per_s": 3.5, "lifetime_ps": 14, "percent_of_heat": 12.1}, {"branch": 2, "at": "q = (1/5, 0, 0)", "equivalent_wavevectors": 6, "frequency_cm-1": 50, "speed_km_per_s": 3.5, "lifetime_ps": 15, "percent_of_heat": 7.6}, {"branch": 1, "at": "q = (0, 0, 1/3)", "equivalent_wavevectors": 2, "frequency_cm-1": 16, "speed_km_per_s": 3.4, "lifetime_ps": 150, "percent_of_heat": 5.7}, {"branch": 2, "at": "q = (0, 0, 1/3)", "equivalent_wavevectors": 2, "frequency_cm-1": 16, "speed_km_per_s": 3.4, "lifetime_ps": 150, "percent_of_heat": 5.7}, {"branch": 9, "at": "q = (1/5, 0, 1/3)", "equivalent_wavevectors": 12, "frequency_cm-1": 95, "speed_km_per_s": 4.5, "lifetime_ps": 3.7, "percent_of_heat": 5.4}, {"branch": 4, "at": "q = (1/5, 0, 1/3)", "equivalent_wavevectors": 12, "frequency_cm-1": 59, "speed_km_per_s": 3.4, "lifetime_ps": 12, "percent_of_heat": 4.9}, {"branch": 1, "at": "q = (1/5, 0, 0)", "equivalent_wavevectors": 6, "frequency_cm-1": 44, "speed_km_per_s": 3.1, "lifetime_ps": 7.2, "percent_of_heat": 2.9}, {"branch": 3, "at": "q = (0, 0, 1/3)", "equivalent_wavevectors": 2, "frequency_cm-1": 31, "speed_km_per_s": 6.3, "lifetime_ps": 20, "percent_of_heat": 2.7}], "heat_capacity_weighted_anharmonic_linewidth_percent_of_frequency": 2.2, "cubic_forces_at_classical_thermal_displacements_percent_of_harmonic": 15, "four_phonon_percent_of_heat_carrying_phonons_scattering": 5, "tunnelling_percent_of_conductivity": 19}, "structure": {"cell": {"a": 5.808, "c": 23.004}, "sites": [["Ba", "2b", "1/3", "2/3", -0.0004], ["Ga", "2a", 0, 0, 0.0109], ["Ga", "2a", 0, 0, 0.2511], ["Ga", "2b", "1/3", "2/3", 0.2782], ["Ga", "2b", "1/3", "2/3", 0.4402], ["Ga", "2b", "1/3", "2/3", 0.5616], ["Ga", "2b", "1/3", "2/3", 0.7237], ["Ga", "6c", 0.1675, 0.8325, 0.8594], ["Ga", "6c", 0.169, 0.831, 0.143], ["O", "2a", 0, 0, 0.1011], ["O", "2a", 0, 0, 0.3977], ["O", "2b", "1/3", "2/3", 0.196], ["O", "2b", "1/3", "2/3", 0.8056], ["O", "6c", 0.1549, 0.8451, 0.6984], ["O", "6c", 0.1557, 0.8443, 0.3021], ["O", "6c", 0.182, 0.818, 0.502], ["O", "6c", 0.4972, 0.5028, 0.1029], ["O", "6c", 0.4977, 0.5023, 0.8991]], "relaxed_in": "r²SCAN", "starting_structure": "a calculated one from the Materials Project"}, "ground_state": {"method": "r²SCAN", "program": "dft", "energy_above_hull_meV_per_atom": 0, "magnetic_order": "none"}, "notes_on_the_results": {"notes": ["The conductivity would be 5% higher without four-phonon scattering, and unchanged in the relaxation-time approximation.", "Our own correction for the longest sound waves, which phono3py's mesh samples poorly, gives 4% of the conductivity.", "The grains' walls are taken to scatter every phonon. The conductivity in grains includes 0.68 W/(m K) of tunnelling, which was calculated again with the walls' scattering added to the modes' widths. The values by axis within one grain include tunnelling.", "Tunnelling isn't calculated again for the mean values without four-phonon scattering and with one isotope of each element, but is held at 0.67 W/(m K).", "By the fitted force constants, the lowest optical mode at Γ is 44 cm⁻¹, moving the atoms mostly perpendicular to c, with 74% of its kinetic energy on Ga (23% on Ga8 and 17% on Ga7) and 25% on O; and the lowest mode of the waves that double the cell, at A, is 24 cm⁻¹, moving the atoms mostly perpendicular to c, with 66% of its kinetic energy on Ga (17% on Ga8 and 17% on Ga7), 24% on O and 10% on Ba. Under 40 cm⁻¹ the fit can be off by tens of cm⁻¹, and can hide a weak instability. A mode can be low because its atoms are heavy, so these shares needn't show which atom is held most loosely.", "A separate calculation of its harmonic spectrum, by frozen waves, found no imaginary mode at its own wavevectors."]}, "run_times": {"this_property": ["Drawing of randomly displaced supercells: 4 s on 4 vCPUs (AMD EPYC).", "r²SCAN single point, 26 runs: from 34 s (192 atoms, 4 k-points) to 1.9 min (320 atoms, 4 k-points) on 16 vCPUs (AMD EPYC), summing to 31 min.", "r²SCAN DFPT permittivity and Born charges with their ground state (64 atoms, 16 k-points, further k-points of its own for the field's response): 72 s on 16 vCPUs (AMD EPYC).", "phono3py and FourPhonon, phonon Boltzmann transport with three-phonon scattering and randomly sampled four-phonon processes, after a fit of force constants to given forces (64 atoms, 75 three-phonon q-points): 17 min on 16 vCPUs (AMD EPYC).", "Together these used 13 vCPU-hours."]}}